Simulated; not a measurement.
{"series": "Ru(cyclo[CH2CHCHCHCHCH])(PhEt)* → Ru(PhEt)* + cyclo[CH2CHCHCHCHCH]* (PhEt is ethylbenzene, C8H10), on the clean faces of conductors", "what_changes": "the face", "about": "These values are gathered from the members' own records, and the series may have further members that aren't given here. A pair of members is compared in the methods that have both. The methods disagree on it if two put it in opposite orders, each by more than any stated margin, and it's otherwise too close to tell if one is within that margin. Signs are counted likewise. A percentage is null where the mean size is within the margin. Agreement between methods doesn't show that they're right.", "quantities": [{"quantity": "the reaction's energy, in eV", "methods_and_checks": ["Plane-wave PAW DFT. rev-vdW-DF2 made the structures and vibrations, from starts that learned potentials proposed, and r²SCAN+rVV10, optB88-vdW and RPBE are single points on those structures. optB88-vdW is close kin to rev-vdW-DF2, so their agreement shows little, and RPBE has no dispersion, so it binds large fragments too weakly. A star marks what is adsorbed. Each fragment is alone in its cell on a clean face, where a film that grows is crowded and rough. Energies are electronic, with no zero-point energy unless they say so. Against 9 binding energies of H, O and small molecules on Ru, Rh and Ir, derived from measurements, the mean absolute error was 0.33 eV (29% of the mean size) in rev-vdW-DF2, 0.49 (43%) in r²SCAN+rVV10, 0.33 (29%) in optB88-vdW and 0.29 (25%) in RPBE. In rev-vdW-DF2, all of them were too strong. RPBE's error is mostly that of NH₃ and two alkanes, which it binds too weakly or not at all. In rev-vdW-DF2, 7 differences between them of over 0.2 eV (0.61 on average) were 25% off, and 100% had the right sign. So rev-vdW-DF2 missed our pass mark (0.2 eV and 25%, with differences under 50% off and 85% right in sign). Trends between faces are barely tested. No measured case had a halogen, a precursor or a large ligand, or was on Mo or a compound. In all 26 whole reactions that were checked against tabulated enthalpies (of metal halides, carbonyls and RuO₄), all four methods put the way from the gaseous precursor to the film too far uphill, by a mean 1.6 to 1.9 eV a molecule (47% to 57% of the mean size). Their spread doesn't show this error, and how it's shared among the steps is unknown."], "members": [{"member": "Ru(0001)", "note": "Ru(cyclo[CH2CHCHCHCHCH])(PhEt)* has a ring that lies on the slab, and holds its Ru by only one carbon, so it's well on the way to splitting.", "r²SCAN+rVV10": -0.74, "optB88-vdW": -1.02, "RPBE": -1.64}, {"member": "Ru(10-11)", "note": "Ru(cyclo[CH2CHCHCHCHCH])(PhEt)* has a ring that lies on the slab, and holds its Ru by only one carbon, so it's well on the way to splitting.", "rev-vdW-DF2": -0.15, "r²SCAN+rVV10": -0.13, "optB88-vdW": -0.28, "RPBE": -0.69}, {"member": "Ru(10-15)", "note": "Ru(cyclo[CH2CHCHCHCHCH])(PhEt)* has a ring that lies on the slab, and holds its Ru by only one carbon, so it's well on the way to splitting. Ru(PhEt)* has a ring that lies on the slab, and holds its Ru by only one carbon, so it's well on the way to splitting.", "r²SCAN+rVV10": -0.9, "optB88-vdW": -0.88, "RPBE": -1.21}]}, {"quantity": "the barrier, as the rise from the reactants to the highest of them, the top and the products, in eV", "methods_and_checks": ["Plane-wave PAW DFT. rev-vdW-DF2 made the structures and vibrations, from starts that learned potentials proposed, and r²SCAN+rVV10, optB88-vdW and RPBE are single points on those structures. optB88-vdW is close kin to rev-vdW-DF2, so their agreement shows little, and RPBE has no dispersion, so it binds large fragments too weakly. A star marks what is adsorbed. Each fragment is alone in its cell on a clean face, where a film that grows is crowded and rough. Energies are electronic, with no zero-point energy unless they say so. Against 15 barriers of small molecules on Ru, Rh, Ir and NiAl, derived from measurements (three are those of functionals that match molecular beams, one of them RPBE), the mean absolute error was 0.41 eV (46% of the mean size) in rev-vdW-DF2, 0.50 (55%) in r²SCAN+rVV10, 0.35 (39%) in optB88-vdW and 0.16 (18%) in RPBE. On average rev-vdW-DF2 put the 7 from the gas 0.56 eV (77%) too low, the 5 splittings on the surface 0.29 eV (31%) too low and the 3 recombinations 0.28 eV (22%) too high. In rev-vdW-DF2, 29 differences between them of over 0.2 eV (0.87 on average) were 58% off, and 86% had the right sign. So rev-vdW-DF2 missed our pass mark (0.2 eV and 25%, with differences under 50% off and 85% right in sign). RPBE met it. Trends between faces are barely tested. No measured case had a halogen, a precursor or a large ligand, or was on Mo or a silicide. In all 26 whole reactions that were checked against tabulated enthalpies (of metal halides, carbonyls and RuO₄), all four methods put the way from the gaseous precursor to the film too far uphill, by a mean 1.6 to 1.9 eV a molecule (47% to 57% of the mean size). Their spread doesn't show this error, and how it's shared among the steps is unknown."], "members": [{"member": "Ru(0001)", "note": "On the lowest proposed path DFT couldn't converge this step's saddle, so the barrier is only an estimate, which may be too high or too low. Ru(cyclo[CH2CHCHCHCHCH])(PhEt)* has a ring that lies on the slab, and holds its Ru by only one carbon, so it's well on the way to splitting.", "r²SCAN+rVV10": 0.46, "optB88-vdW": 0.21, "RPBE": 0.18}, {"member": "Ru(10-11)", "note": "The saddle's mode hardly changes the reacting Ru–C distance, so it's mainly another motion, such as a turn, a slide or an approach to the slab. Ru(cyclo[CH2CHCHCHCHCH])(PhEt)* has a ring that lies on the slab, and holds its Ru by only one carbon, so it's well on the way to splitting.", "rev-vdW-DF2": 0.26, "r²SCAN+rVV10": 0.25, "optB88-vdW": 0.29, "RPBE": 0.37}, {"member": "Ru(10-15)", "note": "Ru(cyclo[CH2CHCHCHCHCH])(PhEt)* has a ring that lies on the slab, and holds its Ru by only one carbon, so it's well on the way to splitting. Ru(PhEt)* has a ring that lies on the slab, and holds its Ru by only one carbon, so it's well on the way to splitting.", "rev-vdW-DF2": 0.26, "r²SCAN+rVV10": 0.33, "optB88-vdW": 0.19, "RPBE": 0.13}]}]}